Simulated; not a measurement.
{"material": "amorphous Al₀.₅Si₀.₅O₁.₂₇N₀.₃₂ on 4H-SiC", "family": "amorphous insulators on GaN and silicon carbide", "design": {"channel": "4H-SiC", "host": "Al", "guest": "Si", "share": 0.5, "nitrogen": 0.2}, "what": "one cell of amorphous Al₀.₅Si₀.₅O₁.₂₇N₀.₃₂", "formula": "Al24N16O60Si24", "method": "Quenched from the melt with the learned potential PET-MAD, which also gave the vibrations, and relaxed with its cell in r²SCAN (our DFT code). The gap with vibrations is from one snapshot, so its difference from the gap at rest is noisy. A gap is at Γ. It passes over one filled level for every 20 anions, and up to as many empty ones that are spread over fewer than ten atoms. The optical permittivity is from r²SCAN in VASP.", "check_against_measurements": {"summary": "Barriers for holes were compared with 18 photoemission values from three groups, mostly of simple oxides on GaN. A change of insulator within one group's values was 0.63 eV off, against 1.03 eV for predicting no change, but among the metal oxides alone it was hardly better than predicting no change. Barriers for electrons failed the same check (1.6 eV off, no better than no change), and oxynitrides, the interface's own dipole and the other properties are unchecked.", "properties": {"barrier for holes": {"bar": "missed, with an error in a change of 0.63 eV, where 0.5 was allowed and predicting no change gives 1.03", "least_change_taken_as_resolved": "0.65 eV"}}, "failed": {"barrier for electrons": "an error in a change of 1.63 eV, against a bar of 0.50 and 1.60 for predicting no change"}}, "known_limit": "Against 12 measured cases on GaN and SiC, ten of this method's conduction edges were within about 0.8 eV, as often high as low. MgO's was about 3 eV too low, and that of an oxide of Al and Ti 1.5 eV too high. So a change in the barrier for electrons between insulators was no better than predicting none.", "caveats": ["By our own rule, a cell is partly crystallised if its cations' strongest Bragg peak is over half a perfect crystal's. Glassy ones have 0.15 to 0.4 of it, and some lie between.", "The hybrid's gaps of these glasses can miss those of real films by about 2 eV either way. Silica's is 9.9 eV against a measured 8.9 (Afanas'ev and Stesmans, 2000), and MgO's barriers on GaN are 2.3 eV for holes and 0.1 for electrons, against a measured 1.2 and 2.8 (Supardan and colleagues, 2019)."], "quench_ps": 13.8, "partly_crystallised": false, "density_g_cm3": 2.579, "optical_permittivity_zz": 2.64, "gap_ev": {"r2scan": 3.956, "hse06": 4.904, "dielectric_dependent_pbe0": 6.891, "dielectric_dependent_pbe0_with_vibrations": 6.93}, "cations": {"Al": {"anions_around": 4.292, "median_bond_angstrom": 1.829}, "Si": {"anions_around": 4.083, "median_bond_angstrom": 1.668}}, "largest_force_left_ev_angstrom": 0.012, "structure_from_learned_potential": {"lattice_angstrom": [[11.744, 0.0, 0.0], [0.0, 11.744, 0.0], [0.0, 0.0, 11.744]], "sites_fractional": [["O", 0.2347, 0.9469, 0.3447], ["Si", 0.9108, 0.3606, 0.4015], ["N", 0.0158, 0.9552, 0.1222], ["Si", 0.5235, 0.6574, 0.6381], ["Si", 0.2258, 0.1815, 0.6011], ["Al", 0.7567, 0.1446, 0.6151], ["Al", 0.8939, 0.5631, 0.3188], ["O", 0.8003, 0.5344, 0.0113], ["O", 0.4589, 0.5163, 0.3227], ["O", 0.6255, 0.6894, 0.5467], ["Si", 0.4976, 0.3969, 0.6289], ["Al", 0.6334, 0.2818, 0.8092], ["Si", 0.8616, 0.301, 0.2003], ["Si", 0.7298, 0.5967, 0.1098], ["O", 0.7424, 0.0195, 0.7016], ["O", 0.3532, 0.107, 0.2286], ["Al", 0.2749, 0.546, 0.5546], ["O", 0.5707, 0.3051, 0.3], ["Al", 0.0402, 0.1398, 0.4827], ["O", 0.2024, 0.7099, 0.5105], ["O", 0.4239, 0.6286, 0.127], ["Al", 0.9597, 0.0682, 0.2058], ["Al", 0.647, 0.0173, 0.8268], ["O", 0.5007, 0.2673, 0.0997], ["Al", 0.4307, 0.1482, 0.7647], ["Si", 0.3568, 0.7355, 0.0669], ["Al", 0.3348, 0.7786, 0.5197], ["Si", 0.7851, 0.4028, 0.9793], ["O", 0.4207, 0.7888, 0.9602], ["O", 0.0116, 0.6786, 0.3833], ["O", 0.5679, 0.3676, 0.5047], ["O", 0.954, 0.1662, 0.7897], ["Al", 0.089, 0.6974, 0.998], ["N", 0.5127, 0.7746, 0.72], ["O", 0.0385, 0.5775, 0.9259], ["O", 0.5376, 0.5235, 0.6778], ["O", 0.8094, 0.5974, 0.6293], ["Al", 0.8615, 0.9507, 0.6238], ["N", 0.2033, 0.1672, 0.4555], ["N", 0.8172, 0.245, 0.3354], ["N", 0.9718, 0.3964, 0.6773], ["O", 0.464, 0.049, 0.0351], ["Al", 0.3564, 0.9998, 0.1173], ["Al", 0.8778, 0.4743, 0.5875], ["Si", 0.1498, 0.6517, 0.3958], ["Si", 0.5116, 0.5933, 0.2258], ["O", 0.3503, 0.8946, 0.6037], ["Si", 0.6901, 0.8322, 0.038], ["O", 0.003, 0.7189, 0.1207], ["O", 0.3277, 0.1675, 0.8731], ["O", 0.3795, 0.428, 0.5484], ["O", 0.2063, 0.722, 0.2905], ["O", 0.648, 0.1195, 0.135], ["O", 0.684, 0.3923, 0.8906], ["O", 0.1973, 0.5215, 0.4168], ["Si", 0.0351, 0.0656, 0.7526], ["O", 0.1904, 0.3062, 0.644], ["Si", 0.7628, 0.6934, 0.5451], ["Al", 0.0981, 0.9417, 0.992], ["Si", 0.1138, 0.4079, 0.7026], ["O", 0.2307, 0.6964, 0.0465], ["N", 0.6134, 0.1567, 0.8984], ["O", 0.8178, 0.8551, 0.0845], ["O", 0.0797, 0.821, 0.9201], ["O", 0.1077, 0.1044, 0.6351], ["O", 0.56, 0.9442, 0.5514], ["Al", 0.6752, 0.0031, 0.2157], ["O", 0.9068, 0.375, 0.9077], ["O", 0.9063, 0.8398, 0.2902], ["O", 0.8071, 0.0317, 0.2757], ["N", 0.9619, 0.2115, 0.1457], ["O", 0.1221, 0.3854, 0.8411], ["O", 0.7573, 0.259, 0.716], ["Si", 0.8371, 0.1084, 0.3925], ["O", 0.3965, 0.8056, 0.3827], ["N", 0.4952, 0.9944, 0.7706], ["O", 0.8096, 0.6254, 0.2121], ["Si", 0.4771, 0.9056, 0.658], ["Al", 0.898, 0.2986, 0.7685], ["O", 0.7979, 0.3634, 0.5024], ["O", 0.9739, 0.9505, 0.7185], ["Al", 0.6784, 0.2882, 0.425], ["O", 0.443, 0.1014, 0.4286], ["O", 0.9445, 0.4933, 0.4545], ["N", 0.7581, 0.3303, 0.1023], ["O", 0.34, 0.1322, 0.6466], ["O", 0.2385, 0.0077, 0.0237], ["Al", 0.434, 0.2344, 0.2418], ["Al", 0.5169, 0.8359, 0.2658], ["O", 0.5742, 0.7015, 0.2769], ["Si", 0.2223, 0.1225, 0.9396], ["Al", 0.5126, 0.8451, 0.8623], ["Al", 0.3044, 0.0758, 0.376], ["Al", 0.1864, 0.3041, 0.3709], ["O", 0.398, 0.6492, 0.5677], ["N", 0.506, 0.2894, 0.721], ["N", 0.9122, 0.4191, 0.2668], ["Si", 0.5601, 0.1447, 0.0308], ["Al", 0.6174, 0.3519, 0.1595], ["O", 0.5836, 0.964, 0.3334], ["N", 0.6532, 0.8903, 0.9157], ["Si", 0.0871, 0.2785, 0.1172], ["N", 0.6743, 0.1343, 0.4734], ["N", 0.8859, 0.0931, 0.5345], ["O", 0.1627, 0.2934, 0.2287], ["O", 0.1217, 0.0503, 0.8649], ["O", 0.3486, 0.3125, 0.3415], ["Al", 0.45, 0.4004, 0.4092], ["Si", 0.9001, 0.7718, 0.4066], ["O", 0.9843, 0.0823, 0.3539], ["O", 0.0648, 0.4027, 0.0614], ["O", 0.1798, 0.521, 0.6626], ["Si", 0.2887, 0.8322, 0.2942], ["O", 0.8064, 0.663, 0.4117], ["O", 0.0307, 0.2917, 0.4375], ["Si", 0.5625, 0.04, 0.4536], ["Si", 0.9397, 0.8345, 0.1504], ["Si", 0.0394, 0.4446, 0.934], ["O", 0.6618, 0.6967, 0.0462], ["N", 0.3701, 0.8509, 0.1738], ["O", 0.6149, 0.5107, 0.1595], ["O", 0.6156, 0.8834, 0.1492], ["O", 0.1609, 0.211, 0.0213], ["N", 0.8446, 0.8215, 0.5334]]}, "structure_after_r2scan": {"lattice_angstrom": [[11.564, -0.053, 0.2], [-0.053, 11.875, -0.013], [0.2, -0.013, 11.754]], "sites_fractional": [["O", 0.224, 0.9441, 0.3495], ["Si", 0.9186, 0.3611, 0.4026], ["N", 0.0119, 0.9574, 0.1169], ["Si", 0.5122, 0.6609, 0.6387], ["Si", 0.2297, 0.1808, 0.5978], ["Al", 0.7583, 0.1425, 0.6148], ["Al", 0.8958, 0.5609, 0.3216], ["O", 0.8033, 0.5322, 0.0112], ["O", 0.457, 0.5137, 0.3245], ["O", 0.6206, 0.6879, 0.5488], ["Si", 0.499, 0.3991, 0.6317], ["Al", 0.6352, 0.2803, 0.8127], ["Si", 0.8661, 0.3033, 0.2021], ["Si", 0.7332, 0.5962, 0.111], ["O", 0.7401, 0.0182, 0.6989], ["O", 0.3431, 0.1026, 0.2264], ["Al", 0.2806, 0.5383, 0.5557], ["O", 0.5766, 0.3091, 0.3093], ["Al", 0.0425, 0.1378, 0.4803], ["O", 0.1807, 0.7426, 0.5079], ["O", 0.4166, 0.6301, 0.1315], ["Al", 0.9637, 0.0738, 0.2024], ["Al", 0.6453, 0.018, 0.8275], ["O", 0.5098, 0.2558, 0.1149], ["Al", 0.432, 0.1499, 0.756], ["Si", 0.3501, 0.7355, 0.0713], ["Al", 0.3218, 0.7862, 0.525], ["Si", 0.7874, 0.401, 0.9834], ["O", 0.4201, 0.7843, 0.9625], ["O", 0.0066, 0.6794, 0.3789], ["O", 0.5751, 0.3715, 0.5086], ["O", 0.9543, 0.1672, 0.7913], ["Al", 0.0833, 0.6985, 0.992], ["N", 0.5036, 0.7796, 0.7173], ["O", 0.0415, 0.5741, 0.9246], ["O", 0.5251, 0.5287, 0.6799], ["O", 0.8053, 0.5936, 0.6304], ["Al", 0.8621, 0.9485, 0.6228], ["N", 0.2062, 0.1604, 0.4546], ["N", 0.8239, 0.2472, 0.3383], ["N", 0.973, 0.3974, 0.6804], ["O", 0.4624, 0.0519, 0.0323], ["Al", 0.3531, 0.9986, 0.1148], ["Al", 0.8803, 0.4732, 0.5901], ["Si", 0.1465, 0.6627, 0.4035], ["Si", 0.5061, 0.5941, 0.2267], ["O", 0.3421, 0.9003, 0.6086], ["Si", 0.6779, 0.8342, 0.0359], ["O", 0.9765, 0.7282, 0.1015], ["O", 0.3234, 0.1656, 0.8605], ["O", 0.3832, 0.4255, 0.5482], ["O", 0.2039, 0.7207, 0.2893], ["O", 0.6563, 0.1024, 0.1317], ["O", 0.6876, 0.3886, 0.8946], ["O", 0.2016, 0.5405, 0.4278], ["Si", 0.0343, 0.0655, 0.7547], ["O", 0.1926, 0.3053, 0.6383], ["Si", 0.76, 0.6899, 0.5493], ["Al", 0.0988, 0.938, 0.9864], ["Si", 0.1164, 0.4061, 0.7023], ["O", 0.2215, 0.6975, 0.0508], ["N", 0.6219, 0.1556, 0.9016], ["O", 0.7947, 0.8812, 0.1068], ["O", 0.0865, 0.8194, 0.9119], ["O", 0.113, 0.1027, 0.6389], ["O", 0.55, 0.9514, 0.5457], ["Al", 0.6934, 0.9824, 0.2024], ["O", 0.912, 0.3714, 0.9123], ["O", 0.8998, 0.8396, 0.2911], ["O", 0.8129, 0.0367, 0.2745], ["N", 0.9662, 0.2149, 0.1424], ["O", 0.1275, 0.3818, 0.8394], ["O", 0.7598, 0.256, 0.7152], ["Si", 0.8394, 0.1104, 0.3914], ["O", 0.3908, 0.8124, 0.3849], ["N", 0.4932, 0.9971, 0.7705], ["O", 0.808, 0.6173, 0.2169], ["Si", 0.4708, 0.9107, 0.6578], ["Al", 0.8986, 0.2976, 0.7712], ["O", 0.8043, 0.3608, 0.5071], ["O", 0.9707, 0.9524, 0.7204], ["Al", 0.6856, 0.2894, 0.4293], ["O", 0.4555, 0.1044, 0.3979], ["O", 0.9493, 0.4937, 0.4556], ["N", 0.7598, 0.3319, 0.1083], ["O", 0.3516, 0.1388, 0.6318], ["O", 0.2388, 0.0051, 0.0181], ["Al", 0.4452, 0.2134, 0.2608], ["Al", 0.5119, 0.8352, 0.2679], ["O", 0.569, 0.7019, 0.2763], ["Si", 0.2225, 0.1196, 0.9376], ["Al", 0.5076, 0.8461, 0.8598], ["Al", 0.3026, 0.067, 0.3727], ["Al", 0.1931, 0.2916, 0.367], ["O", 0.3859, 0.6551, 0.568], ["N", 0.5092, 0.2924, 0.7238], ["N", 0.9196, 0.4197, 0.2681], ["Si", 0.5676, 0.1398, 0.0357], ["Al", 0.616, 0.3554, 0.1656], ["O", 0.5994, 0.9529, 0.3318], ["N", 0.6517, 0.8877, 0.9106], ["Si", 0.0945, 0.2814, 0.1162], ["N", 0.6795, 0.1335, 0.4717], ["N", 0.8894, 0.0888, 0.5317], ["O", 0.1687, 0.2967, 0.2267], ["O", 0.1169, 0.0501, 0.8678], ["O", 0.354, 0.306, 0.3468], ["Al", 0.4588, 0.396, 0.4077], ["Si", 0.895, 0.7695, 0.4059], ["O", 0.992, 0.0879, 0.3485], ["O", 0.0749, 0.404, 0.06], ["O", 0.184, 0.5199, 0.6667], ["Si", 0.2817, 0.8328, 0.2967], ["O", 0.8016, 0.6598, 0.4144], ["O", 0.0386, 0.2914, 0.438], ["Si", 0.5707, 0.0381, 0.4429], ["Si", 0.929, 0.8436, 0.15], ["Si", 0.0448, 0.4426, 0.9342], ["O", 0.6747, 0.699, 0.0468], ["N", 0.3617, 0.8517, 0.1739], ["O", 0.6111, 0.5133, 0.1564], ["O", 0.5925, 0.8817, 0.141], ["O", 0.1696, 0.2103, 0.0223], ["N", 0.8424, 0.8179, 0.5355]]}, "run_times": ["r²SCAN and HSE06 on the channel's crystal in our DFT code (8 atoms): 8 s on 16 vCPUs (Intel Xeon).", "melt, quench and vibrations of the glass with PET-MAD, 6 runs (124 atoms): 2,225 to 3,241 s each on 4 vCPUs (AMD EPYC).", "r²SCAN relaxation of the glass in our DFT code, 6 runs (124 atoms): 115 to 308 s each on 16 vCPUs (AMD EPYC, Intel Xeon).", "levels of the glass in our DFT code, once with HSE06 and twice with dielectric-dependent PBE0, 6 runs (124 atoms): 202 to 381 s each on 16 vCPUs (AMD EPYC, Intel Xeon).", "melt and quench of the insulator on the channel with PET-MAD, 10 runs (293 atoms): 526 to 2,030 s each on 16 vCPUs (AMD EPYC, Intel Xeon).", "r²SCAN relaxation of the stack in our DFT code, 10 runs (389 atoms): 219 to 579 s each on 16 vCPUs (Intel Xeon)."]}